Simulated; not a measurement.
{"formula": "Y2Mg2Ge3", "space_group": "C2/m", "property": "Bader charges", "method": {"name": "r²SCAN, with Bader's analysis of the density", "program": "our DFT code", "known_error": "In our tests on over 100 crystals, our DFT code's and VASP's mean charges of an element differed by 0.01 e in the median, and by about 0.3 e at most, in perchlorates, where our DFT code's match a calculation with all the electrons."}, "notes": ["Sites are numbered by element in the order of the structure's list, and are given only where an element's atoms differ by 0.05 e or more.", "A Bader charge is not an oxidation state: in a salt it's usually smaller, and in an alloy it also counts how the atoms share the space.", "Our own script averages the atoms' charges, and gives any maximum of the density on a bond between two like atoms of a non-metal or metalloid to those atoms.", "Electrons between the atoms, as in an electride, count as an atom's unless the density has a maximum there."], "values": {"mean_charges_e": {"Y": 1.68, "Mg": 1.52, "Ge": -2.13}, "charges_of_unlike_sites_e": {"Ge1": -2.47, "Ge2": -2.36, "Ge3": -1.56}, "mean_basin_volumes_Å3": {"Y": 17.1, "Mg": 6.9, "Ge": 37.6}}, "structure": {"cell": {"a": 15.373, "b": 4.303, "c": 12.019, "beta": 125.95}, "sites": [["Y", "4i", 0.1099, 0, 0.4529], ["Y", "4i", 0.2307, 0, 0.8298], ["Mg", "4i", 0.0891, 0, 0.1595], ["Mg", "4i", 0.45, 0, 0.174], ["Ge", "4i", 0.136, 0, 0.9815], ["Ge", "4i", 0.3344, 0, 0.6758], ["Ge", "4i", 0.4196, 0, 0.3797]], "relaxed_in": "r²SCAN", "starting_structure": "a calculated one from the Alexandria database"}, "ground_state": {"method": "r²SCAN", "program": "our DFT code", "energy_above_hull_meV_per_atom": 63, "magnetic_order": "none"}, "run_times": {"this_property": ["Our DFT code, r²SCAN single point with Bader charges (14 atoms, 300 k-points): 31 s on 16 vCPUs (Intel Xeon)."]}}